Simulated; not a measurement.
{"formula": "V2Co2Pd", "space_group": "P4/mbm", "property": "magnetocrystalline anisotropy and orbital moments", "method": {"name": "r²SCAN with spin–orbit coupling, in the projected form, by second variation, summed by tetrahedra, without the spins' canting", "program": "dft", "known_error": "On 20 ferromagnetic metals in our tests, given their measured structures and orders, it had the measured easy direction for 16 and the anisotropy constant within a factor of two for 10, but another order can reverse its sign. r²SCAN has no unique form for spins that can tilt. On 60 random magnets with small cells, in the DFT code but with smearing, older PAW data and coarser k-meshes, the spin–orbit part in its multicollinear form, which we trust less, differed from the projected form's by a median of 21%, and had the other sign for 6."}, "notes": ["The anisotropy is for 0 K, and includes the dipolar energy. We haven't tested the orbital moments against measurements.", "The remaining notes are on the crystal's structure and ground state.", "r²SCAN puts the magnetic metals Cr, Fe and Co too low in energy beside many of their compounds, so one that has been made can seem unstable, most of all where that element is among its competing phases.", "r²SCAN can give a metal moments that are too large, or that the real one lacks, and can choose the wrong order."], "values": {"anisotropy_constant_MJ_per_m3": 0.33, "anisotropy_energy_meV_per_magnetic_atom": 0.064, "easy_axis": "c", "direction_is_clear_of_the_k_point_error": true, "orbital_moments_μB": {"spins along c": {"V": 0.004, "Co": 0.026}, "spins along a": {"V": 0.001, "Co": 0.025}}}, "structure": {"cell": {"a": 6.694, "c": 2.738}, "sites": [["V", "4g", 0.1675, 0.6675, 0], ["Co", "4h", 0.3686, 0.8686, 0.5], ["Pd", "2b", 0, 0, 0.5]], "relaxed_in": "r²SCAN", "starting_structure": "a calculated one from the Alexandria database"}, "ground_state": {"method": "r²SCAN", "program": "dft", "energy_above_hull_meV_per_atom": 91, "magnetic_order": "antiferromagnetic", "kind_of_order_is_decided_in_this_method": false}, "notes_on_the_results": {"notes": ["In the calculated order, spins are parallel out to 2.74 Å, and opposed in 2/3 of the Co–Co pairs at 3.70 Å and in all at 4.61 Å. The real crystal's pattern can be another.", "Spin–orbit coupling is added to the collinear state by second variation. In r²SCAN the spin moments within atomic spheres are V ±0.08, Co ±0.75 μB.", "The easy axis is c. Spins at right angles to it, along a, cost 0.064 meV per magnetic atom more, so K = 0.333 MJ/m³, to within about 0.034 from the k-points and how they are summed.", "In meV per magnetic atom, the energy along a less that along c is made of +0.047 from spin–orbit coupling in second variation with smearing, +0.013 from removing the smearing and +0.004 from the dipolar fields between the atoms (without a sample's shape). Half the change in each element's spin–orbit energy is V +0.009, Co +0.029, Pd +0.009. That splits what two elements cause together equally between them, and would add up to the first part if second order were exact.", "Orbital moments are means over a site's atoms, projected on orthogonalised (Löwdin) atomic orbitals, in second variation, and positive where parallel to the atom's spin.", "The dipolar part is summed over the spin density of the run without spin–orbit coupling. It leaves out each atom's field on itself, taking an atom to be all the points that lie nearest to it.", "In its projected form, r²SCAN sees the spin density only along the direction that is being tested, so a tilt of the spins away from that direction has no exchange field. Symmetry lets the spins cant when they lie along some of these directions. The projected form leaves out the energy of that canting, which can exceed the whole anisotropy, and reverse its sign.", "The finest k-mesh has 2,592 points. The directions' energies are summed on it by tetrahedra, which have no smearing but converge more slowly with the k-mesh. The density, the spin and orbital moments and the elements' shares have a Gaussian smearing of 0.1 eV. The PAW data and the cutoff, of 561 eV, are the defaults of the DFT code."]}, "run_times": {"this_property": ["r²SCAN single point (10 atoms, 324 k-points, spin-polarised): 23 s on 4 vCPUs (Intel Xeon).", "NumPy and SciPy, dipolar sum over the spin density: 4 s on 4 vCPUs (Intel Xeon).", "r²SCAN single point with force-theorem magnetic anisotropy, continued from the converged state (10 atoms, 324 k-points, 2,592-point k-mesh for the non-self-consistent bands, spin-polarised): 3.4 min on 4 vCPUs (Intel Xeon).", "Together these used 15 vCPU-minutes."]}}